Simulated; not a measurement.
{"formula": "V2WMo", "space_group": "P4/mmm", "property": "optical response and colour of a metal", "method": {"name": "r²SCAN", "program": "dft", "known_error": "In our tests on 21 metals, its reflectance near 633 nm missed the measured one by 4 percentage points in the median, but by 19 to 28 in copper, TiN and AuAl₂, and in an earlier test by 38 in VN."}, "notes": ["The spectrum is that of independent particles, without local fields or spin–orbit coupling. The free electrons' damping isn't calculated, but taken as 0.1 eV. The transitions between bands are smeared by 0.1 eV, and their lifetimes, which would smooth peaks and dips, are left out.", "A reflectance is a flat surface's at normal incidence, and the colour is that of its mirror reflection in daylight. They and ε are means over polarisations. The film is free-standing and has that mean ε, and the sunlight is AM1.5G. The sphere is far smaller than the wavelength, and a value for a range is a mean over photon energy. The dip is the lowest clear local minimum from 390 to 750 nm, and its place is only rough.", "The lowest plasmon is taken as the first energy at which ε₁ rises through zero with an ε₂ under 2, or under 5 if that zero is sharp. The strongest peak of energy loss can lie far higher. Over 8 eV ε₁ often grazes zero, so the plasmon can be many eV wide, and another zero could have counted. Its energy hasn't been tested against measurement."], "values": {"unscreened_plasma_energy_of_free_electrons_eV": 7.67, "polarisation_of_plasmon_and_onset": "none, as they are those of the mean ε", "lowest_plasmon_eV": 11.57, "interband_onset_eV": null, "reflectance_percent": {"450 nm": 57, "550 nm": 58, "633 nm": 58, "650 nm": 58}, "permittivity_at_633_nm": {"ε1": -0.05, "ε2": 27}, "dip_in_reflectance": {"wavelength_nm": 410, "reflectance_percent": 54}, "interband_ε2": {"0.5 eV": 45, "0.75 eV": 31, "1 eV": 28, "1.25 eV": 26, "1.5 eV": 27, "2 eV": 26, "3 eV": 21, "5 eV": 20}, "plasmonic_quality_−ε1/ε2_at_633_nm": 0.0, "colour_CIELAB": {"L*": 81, "a*": -1, "b*": 1, "C*": 1}, "sunlight_absorbed_by_an_opaque_piece_percent": 34, "daylight_through_a_10_nm_film_percent": 16, "width_of_hyperbolic_range_eV": 0.0, "absorption_of_a_small_sphere_in_water_um2_per_um3": {"400 to 700 nm": 11, "700 to 1350 nm": 4.4}, "mean_interband_ε2_from_800_to_2500_nm": 30}, "structure": {"cell": {"a": 4.329, "c": 3.061}, "sites": [["V", "2e", 0, 0.5, 0.5], ["W", "1a", 0, 0, 0], ["Mo", "1c", 0.5, 0.5, 0]], "relaxed_in": "r²SCAN", "starting_structure": "a calculated one from the Alexandria database"}, "ground_state": {"method": "r²SCAN", "program": "dft", "energy_above_hull_meV_per_atom": 8, "magnetic_order": "none"}, "notes_on_the_results": {"notes": ["The free electrons' plasma energy is 7.67 eV (7.6 across c and 7.7 along c). The mean ε₁ first rises through zero at 1.97 eV, but with an ε₂ of 27 that is too damped to count as a plasmon. The lowest zero that is sharp, or has little loss, is the plasmon at 11.57 eV.", "The mean ε₂ of the transitions between bands is already over 1 at 0.3 eV, the lowest energy that is looked at, so no onset is given. A clear window, in which it stays under 1 just above the plasmon, is looked for only where the plasmon lies under 5 eV.", "The absorption of a small sphere of it in water has no strong, clear peak between 0.5 and 5 eV, but rises to 24 μm² per μm³ by 5 eV. The sphere's plasmon needs ε₁ near −3.5 and a small ε₂.", "From 2.84 eV to 2.91 eV, ε₁ is negative for one polarisation and positive for another. But to count as hyperbolic it has to be larger in size than ε₂ in both, and no such range is 0.05 eV wide. Within that stretch it comes nearest at 2.87 eV, where ε is −0.51 + 21i across c and 0.49 + 21i along c."]}, "run_times": {"this_property": ["r²SCAN single point with independent-particle optics (4 atoms, 980 k-points, 490-point k-mesh for the optics, 67 bands, k·p interpolation between the k-points): 53 s on 4 vCPUs (Intel Xeon)."]}}